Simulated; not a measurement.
{"material": "amorphous Ga₃₇Zn₂₉Sn₂₁Al₁₃ oxide", "nominal_atomic_percent": {"Al": 5.28, "Ga": 15.04, "O": 59.35, "Sn": 8.54, "Zn": 11.79}, "how_its_cells_were_made": "The learned potential PET-MAD-S 1.6 cooled 6 melts of about 99 atoms (starting temperature 3300 to 4100 K) at 72 to 220 K/ps, with its pressure corrected to DFT's, to 45% of their starting temperature, and then to 300 K in a few ps. VASP, in r²SCAN+rVV10 without spin, then relaxed each glass's atoms and volume at 0 K. Springs kept the hot anions from pairing. So fast a quench leaves more disorder than a real glass has, and the composition may really crystallise or unmix.", "cell": "Number 6 of 6. One cell's values scatter about the glass's.", "atoms_in_the_cell": {"Al": 5, "Ga": 15, "O": 60, "Sn": 9, "Zn": 12}, "structure": {"method": "A learned potential's quench, last relaxed in r²SCAN+rVV10 by our DFT code.", "cubic_cell_side_angstrom": 10.669, "positions_angstrom": {"Al": [[1.91, 7.2, 7.31], [3.92, 8.07, 3.4], [6.65, 4.69, 9.4], [8.11, 10.48, 1.41], [0.73, 9.33, 9.93]], "Ga": [[4.11, 2.46, 9.67], [10.5, 5.25, 2.33], [5.64, 4.48, 6.65], [10.24, 5.99, 5.47], [7.58, 7.93, 5.34], [3.28, 4.74, 1.39], [10.14, 2.16, 2.39], [5.05, 6.94, 0.48], [4.67, 9.02, 6.24], [6.18, 1.16, 6.73], [5.15, 10.25, 0.42], [7.82, 4.16, 1.52], [6.38, 2.96, 4.35], [8.71, 3.1, 6.93], [5.77, 5.56, 3.49]], "O": [[2.27, 8.27, 10.36], [5.06, 3.87, 9.03], [6.94, 6.86, 3.94], [8.07, 0.46, 10.48], [7.48, 1.48, 7.91], [1.3, 5.36, 1.16], [2.32, 0.05, 9.54], [8.16, 3.85, 8.77], [8.94, 0.78, 2.7], [6.43, 5.62, 7.87], [0.8, 10.25, 0.89], [5.0, 2.32, 3.12], [6.74, 3.62, 0.2], [4.66, 0.08, 6.92], [10.4, 10.43, 8.93], [3.32, 8.29, 7.25], [4.13, 6.66, 4.31], [6.32, 10.53, 1.89], [3.94, 5.32, 6.81], [10.23, 2.57, 8.03], [10.64, 9.88, 4.45], [1.89, 5.83, 8.45], [9.32, 3.1, 0.97], [9.45, 1.89, 5.44], [5.02, 5.45, 1.81], [10.35, 3.72, 3.34], [2.25, 8.55, 3.24], [1.55, 0.69, 6.55], [3.65, 0.01, 1.57], [9.98, 4.41, 6.23], [3.24, 2.9, 0.63], [6.62, 1.04, 4.84], [10.45, 6.48, 3.68], [2.23, 3.26, 5.42], [7.2, 3.58, 5.97], [1.3, 1.66, 2.63], [0.77, 8.18, 8.23], [5.0, 2.6, 6.58], [6.73, 6.35, 10.36], [10.55, 7.91, 0.14], [2.69, 4.49, 3.15], [2.78, 2.4, 8.33], [9.11, 7.27, 6.09], [7.2, 4.14, 3.2], [7.78, 9.29, 4.1], [0.77, 2.27, 10.25], [8.85, 5.75, 1.48], [8.34, 8.23, 8.97], [10.09, 5.56, 9.74], [8.14, 8.69, 1.27], [5.21, 1.03, 9.94], [5.1, 8.7, 10.04], [4.92, 8.13, 1.95], [3.54, 5.92, 10.54], [8.57, 9.92, 6.66], [3.28, 0.89, 4.49], [1.47, 6.44, 5.76], [5.1, 4.39, 4.75], [6.24, 8.21, 6.58], [4.75, 9.31, 4.37]], "Sn": [[8.68, 7.2, 0.01], [5.06, 0.4, 3.43], [3.04, 5.17, 5.05], [2.02, 1.18, 0.78], [8.84, 0.12, 4.85], [0.99, 1.22, 8.43], [1.23, 6.5, 10.18], [9.91, 3.58, 9.74], [3.25, 1.73, 6.44]], "Zn": [[8.45, 10.52, 8.63], [2.98, 2.62, 3.43], [3.63, 5.1, 8.68], [6.87, 8.27, 2.64], [9.72, 8.54, 7.47], [1.54, 0.13, 4.5], [3.49, 9.18, 9.0], [0.28, 3.13, 5.16], [0.39, 8.22, 3.73], [7.03, 1.94, 9.89], [6.72, 7.46, 8.28], [2.27, 9.07, 1.45]]}}, "density": {"method": "The volume that VASP's r²SCAN+rVV10 gave after the learned potential's quench.", "known_error": "It was 4% from the measured density (root mean square) in 45 oxide glasses and dense films.", "g_per_cm3": 5.46}, "thermal_conductivity": {"method": "Calculated by the harmonic theory of Allen and Feldman, in r²SCAN+rVV10 without spin, by our plane-wave PAW DFT code. That relaxed the cell's atoms again at its volume, to 0.003 eV/Å, and found its force constants by perturbation theory, at 500 eV and Γ. They were interpolated to 4×4×4 wavevectors, with the long-ranged forces of the Born charges. A mode's diffusivity sums its couplings to the others by the heat flux, and we gave that sum's delta function a Gaussian's standard deviation of 1.1 meV, which is four spacings of the lower half of the modes. The modes have Bose–Einstein statistics, and the structure is frozen at every temperature. Anharmonicity, the long free paths of sound waves, any electrons' heat and a film's interfaces are left out.", "known_error": "It usually reads low, and it failed its check on films. For about 55 bulk oxide glasses at room temperature, it gave a median 0.8 of the measured value, and 0.65 to 1.1 for eight in ten. About a quarter of those were measured as diffusivities, which we multiplied by our own heat capacities. For 19 oxide and nitride films the median was 0.8 too, but that range was 0.5 to 1.6, and it predicted the changes between one laboratory's films no better than assuming none. In–Zn and In–Ga–Zn oxides read 0.45 to 0.75, and no oxide of Hf or Zr could be checked. Other temperatures are nearly unchecked, and the cold values can be much lower still, as Si₃N₄'s was at 100 K.", "at_300_k_w_per_m_k": 0.82, "along_x_y_and_z_at_300_k_w_per_m_k": [0.799, 0.839, 0.821], "by_temperature_w_per_m_k": {"100 K": 0.451, "150 K": 0.6, "200 K": 0.701, "250 K": 0.771, "300 K": 0.82, "400 K": 0.881, "500 K": 0.915, "600 K": 0.935}}, "dielectric_response": {"method": "Perturbation theory in r²SCAN+rVV10 by our DFT code, on a shifted 2×2×2 mesh, with the ions' part from the harmonic modes at Γ. One soft mode can dominate that part in a cell.", "known_error": "These weren't themselves checked against measurements. In 356 oxide cells both constants were a median 2% above those of a method in VASP, whose static constant erred by about 25% against measured oxides. That one was 1.6 to 1.8 times too high for five of nine films with much La or Zr, and only 0.4 to 0.6 of the four highest measured constants, those of Nb₂O₅, SrTa₂O₆, LaLuO₃ and a bismuth borate.", "electronic_dielectric_constant": 3.79, "static_dielectric_constant": 12.6, "mean_born_charges_e": {"Al": 2.83, "Ga": 2.99, "O": -2.0, "Sn": 3.97, "Zn": 2.12}}, "notes_on_the_results": {"remarks": ["1 of the 6 melts showed Bragg peaks at first, and ended amorphous only when cooled again, faster."]}, "run_times": ["r²SCAN+rVV10 relaxation, perturbation theory with a field and Allen–Feldman sums in our DFT code (101 atoms): 537 s on 16 vCPUs (AMD EPYC)."]}